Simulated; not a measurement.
{"formula": "Cd3BeO4", "space_group": "Pmn2_1", "property": "Seebeck coefficient against doping and temperature", "of": {"carriers": "electrons"}, "method": {"name": "Boltzmann equation at a constant relaxation time, on HSE06's bands with spin–orbit coupling, as our own script fitted them to its levels and r²SCAN's", "program": "The DFT code and BoltzTraP2 26.3.1", "known_error": "In our tests on 16 doped crystals with gaps under 1 eV in r²SCAN, it missed 66 measured coefficients by 20 μV/K in the median, and nine in ten by under 70."}, "notes": ["BoltzTraP2 interpolated the bands from 95 k-points that symmetry leaves distinct, and misses further points near the edges by about 2 meV.", "Each mass is that of one parabolic band with as many electrons and the same conductivity or Seebeck coefficient.", "The values without an axis are for grains of all orientations side by side.", "While one sign of carrier conducts, the coefficient depends on how the relaxation time changes with energy, and not on its length. The second set of values has scattering in proportion to the density of states, which in doped crystals missed measurements by more, nearly always falling short, and sometimes had the wrong sign.", "The highest power factor is sought among the dopings of 10¹⁷ to 10²¹ per cm³ that give the coefficient the carriers' own sign, and leave the Fermi level within 0.5 eV of the gap.", "Doping only moves the Fermi level in the static crystal's bands, which is crude at 10²¹ per cm³. Phonon drag and polarons are left out, and whether the crystal can be so doped or so heated isn't calculated.", "The remaining notes are on the crystal's structure and ground state.", "The gap of an oxide of Zn, Cd, In or tetravalent Sn in r²SCAN is often half the real one."], "caution": "Some of these results are doubtful; see the notes after them.", "values": {"net_doping_per_cm3": [1e+18, 1e+19, 1e+20, 1e+21], "seebeck_coefficient_microvolt_per_K": {"300 K": [-317, -139, -38, null], "600 K": [-409, -218, -75, null], "900 K": [-464, -270, -107, null]}, "seebeck_coefficient_with_scattering_by_density_of_states_microvolt_per_K": {"300 K": [-267, -100, -19, null], "600 K": [-356, -169, -40, null], "900 K": [-408, -216, -63, null]}, "seebeck_coefficient_by_axis_microvolt_per_K": {"a": {"300 K": [-317, -139, -38, null], "600 K": [-408, -218, -74, null], "900 K": [-464, -270, -107, null]}, "b": {"300 K": [-318, -139, -38, null], "600 K": [-409, -218, -75, null], "900 K": [-464, -270, -107, null]}, "c": {"300 K": [-318, -140, -38, null], "600 K": [-409, -218, -75, null], "900 K": [-464, -270, -108, null]}}, "conductivity_over_relaxation_time_1e18_per_ohm_m_s": {"300 K": [0.11, 1.0, 9.0, null], "600 K": [0.1, 1.0, 8.8, null], "900 K": [0.097, 0.95, 8.6, null]}, "conductivity_over_relaxation_time_by_axis_1e18_per_ohm_m_s": {"a": {"300 K": [0.11, 1.1, 9.1, null], "600 K": [0.1, 1.0, 8.9, null], "900 K": [0.098, 0.97, 8.7, null]}, "b": {"300 K": [0.11, 1.1, 9.1, null], "600 K": [0.1, 1.0, 8.9, null], "900 K": [0.098, 0.96, 8.7, null]}, "c": {"300 K": [0.1, 1.0, 8.8, null], "600 K": [0.099, 0.97, 8.6, null], "900 K": [0.094, 0.93, 8.4, null]}}, "fermi_level_above_the_conduction_band_bottom_eV": {"300 K": [-0.03, 0.06, 0.28, null], "600 K": [-0.11, 0.02, 0.27, null], "900 K": [-0.22, -0.03, 0.25, null]}, "conductivity_mass_in_electron_masses": {"300 K": [0.26, 0.27, 0.31, null], "600 K": [0.28, 0.28, 0.32, null], "900 K": [0.29, 0.3, 0.33, null]}, "seebeck_mass_in_electron_masses": {"300 K": [0.25, 0.26, 0.27, null], "600 K": [0.26, 0.26, 0.28, null], "900 K": [0.27, 0.27, 0.28, null]}, "highest_power_factor_over_relaxation_time_1e10_W_per_m_K2_s": {"300 K": 2.0, "600 K": 5.6, "900 K": 10}, "doping_at_that_power_factor_per_cm3": {"300 K": 1e+19, "600 K": 3e+19, "900 K": 6e+19}, "seebeck_coefficient_at_that_power_factor_microvolt_per_K": {"300 K": -132, "600 K": -133, "900 K": -134}, "gap_of_these_bands_eV": 1.84}, "structure": {"cell": {"a": 6.666, "b": 5.839, "c": 5.415}, "sites": [["Cd", "2a", 0, 0.1474, 0], ["Cd", "4b", 0.2449, 0.3259, 0.4961], ["Be", "2a", 0, 0.8228, 0.4931], ["O", "2a", 0, 0.0914, 0.5959], ["O", "2a", 0, 0.818, 0.1909], ["O", "4b", 0.2081, 0.6884, 0.5922]], "relaxed_in": "r²SCAN", "starting_structure": "a calculated one from the Alexandria database"}, "ground_state": {"method": "r²SCAN", "program": "dft", "energy_above_hull_meV_per_atom": 107, "magnetic_order": "none"}, "notes_on_the_results": {"notes": ["The bands are r²SCAN's, corrected by a fit to HSE06's own levels at 38 k-points. Near the edges the fit misses a point that is left out of it by about 3 meV, on average.", "The bands have a gap of 1.84 eV, against a gap of 0.86 eV in r²SCAN with spin–orbit coupling.", "Within 0.3 eV of their bottom, the conduction bands have minima at Γ (one valley).", "A null Seebeck coefficient at one doping is where the Fermi level would lie over 0.5 eV beyond the gap, which wasn't calculated."]}, "run_times": {"this_property": ["r²SCAN+SOC single point with band energies, 4 runs (16 atoms, 96 k-points): from 17 s (bands at 8 k-points) to 32 s (bands at 45 k-points) on 16 vCPUs (AMD EPYC), summing to 1.7 min.", "Gaussian-process model of a hybrid's correction to the bands, 3 runs: 1 to 2 s each on 4 vCPUs (AMD EPYC), summing to 4 s.", "HSE06+SOC single point with band energies, 4 runs (16 atoms, 3×3×3 k-mesh, light settings): from 70 s (bands at 6 k-points) to 1.8 min (bands at 9 k-points) on 32 vCPUs (AMD EPYC), summing to 5.8 min.", "BoltzTraP2, band interpolation and Boltzmann transport (16 atoms, 22 bands, 95 irreducible k-points): 6 s on 4 vCPUs (AMD EPYC).", "BoltzTraP2, band interpolation and search for valleys (16 atoms, 22 bands, 95 irreducible k-points): 3 s on 4 vCPUs (AMD EPYC).", "Together these used 3.6 vCPU-hours."]}}